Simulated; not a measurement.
{"formula": "Sr2CoGe2", "space_group": "C2/m", "property": "plasma frequency and Fermi velocity", "method": {"name": "r²SCAN", "program": "The DFT code and BoltzTraP2 26.3.1", "known_error": "In our tests on 28 metals, its plasma frequencies missed the measured ones by 13% in the median and were mostly too high, most of all in the magnets Fe and FeSn, at 1.7 and 2.6 times the measured."}, "notes": ["BoltzTraP2 interpolated the bands from 578 irreducible k-points. The sums over the Fermi surface are at 300 K, without spin–orbit coupling, averaged over magnetic domains. The plasma frequency is Drude's, unscreened. All electrons are taken to have one mean free path λ, which isn't calculated. Correlations that make electrons heavier are left out.", "These are the figures of the magnetic order that is given, and can change much with that order.", "The remaining notes are on the crystal's structure and ground state.", "r²SCAN puts the magnetic metals Cr, Fe and Co too low in energy beside many of their compounds, so one that has been made can seem unstable, most of all where that element is among its competing phases.", "r²SCAN can give a metal moments that are too large, or that the real one lacks, and can choose the wrong order."], "caution": "The crystal's structure or ground state is in some doubt; see the notes after the results.", "values": {"plasma_frequency_eV": 1.38, "rms_fermi_velocity_1e5_m_per_s": 2.47, "resistivity_times_mean_free_path_1e-16_ohm_m2": 67.4, "lowest_plasma_frequency_eV": 1.21, "highest_plasma_frequency_eV": 1.65, "resistivity_times_mean_free_path_along_best_axis_1e-16_ohm_m2": 49.7, "resistivity_times_mean_free_path_along_worst_axis_1e-16_ohm_m2": 83.4}, "structure": {"cell": {"a": 11.869, "b": 4.412, "c": 10.886, "beta": 120.61}, "sites": [["Sr", "4i", 0.0015, 0, 0.1649], ["Sr", "4i", 0.1813, 0, 0.6023], ["Co", "4i", 0.2866, 0, 0.1277], ["Ge", "4i", 0.3219, 0, 0.9313], ["Ge", "4i", 0.4963, 0, 0.3692]], "relaxed_in": "r²SCAN", "starting_structure": "a calculated one from the Alexandria database"}, "ground_state": {"method": "r²SCAN", "program": "dft", "energy_above_hull_meV_per_atom": 153, "magnetic_order": "antiferromagnetic"}, "notes_on_the_results": {"notes": ["The plasma frequency is 1.65 eV at 20° from the normal to the bc plane, 1.23 at 20° from c and 1.21 along b, with a root mean square of 1.38. On their own k-mesh, these sums have 0.29 states per eV and atom at the Fermi level.", "The resistivity times λ is 49.7 × 10⁻¹⁶ Ω m² at 3° from [101], 80.9 along b and 83.4 at 9° from [10−1], with a harmonic mean of 67.4.", "The remaining notes are on the crystal's structure and ground state.", "A non-collinear magnetic order, of which none was calculated, is likely to be lower.", "In its magnetic order, a distortion strains the crystal by up to 0.5% and shifts atoms by up to 0.05 Å, which is averaged out in the structure that is given."]}, "run_times": {"this_property": ["r²SCAN single point with band energies, 6 runs (20 atoms, 288 k-points, spin-polarised): from 1.7 min (bands at 82 k-points) to 5.6 min (bands at 320 k-points) on 16 vCPUs, summing to 20 min.", "BoltzTraP2, band interpolation and Boltzmann transport, 3 runs (20 atoms): from 3 s (12 bands, 82 irreducible k-points) to 5 s (16 bands, 578 irreducible k-points) on 4 vCPUs (AMD EPYC), summing to 12 s.", "Together these used 5.2 vCPU-hours."]}}